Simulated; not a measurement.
{"formula": "SiN2", "space_group": "Pa-3", "property": "point defect", "of": {"defect": "S on N's site"}, "method": {"name": "r²SCAN supercell at one k-point, searched from several starting structures in PBEsol, corrected for its size, and set against HSE06's band edges", "program": "VASP 6.6.1, with our DFT code for the band edges and the permittivity, and pydefect 0.10.1 for the correction", "known_error": "Twenty donors' levels were 0.15 eV from measured ones on average, but the seven deeper than 0.1 eV were 0.4 off and the worst 1.4; formation energies were 0.5 eV off for Schottky and Frenkel pairs, nearly all in halides, and a like calculation of neutral oxygen vacancies was 0.8 eV off."}, "notes": ["Charges from +1 to −1 were calculated, in a supercell of 108 atoms whose images lie 9.9 Å apart. There, at one mean-value k-point, away from Γ, VASP relaxed eight defect structures with PBEsol, and then, with r²SCAN, the best at each charge that the defect held. A relaxation stops, often at its first step in the second functional, once it is predicted to gain under 4 meV more in the first or 8 meV in the second, and that gain is counted. One that runs out of steps may have up to 50 meV left. The size correction (after Kumagai and Oba) uses a static permittivity of 10.7.", "The remaining notes are on the crystal's structure and ground state.", "The gap in r²SCAN is typically 20 to 30% too narrow, by our tests."], "caution": "Some of these results are doubtful; see the notes after them.", "structure": {"cell": {"a": 4.44}, "sites": [["Si", "4a", 0, 0, 0], ["N", "8c", 0.4043, 0.4043, 0.4043]], "relaxed_in": "r²SCAN", "starting_structure": "a calculated one from the Open Quantum Materials Database"}, "values": {"host_band_gap_eV": 6.73, "stable_charges": [1, 0, -1], "transition_levels": [{"charges": "+1/0", "above_valence_band_eV": 4.37, "below_conduction_band_eV": 2.36}, {"charges": "0/-1", "above_valence_band_eV": 4.42, "below_conduction_band_eV": 2.31}], "formation_energy_with_fermi_level_at_valence_band_top_eV": {"+1": 1.92, "0": 6.3, "-1": 10.72}, "formation_energy_with_fermi_level_in_mid_gap_eV": 5.29, "growth_for_these_energies": {"chemical_potentials_from_elements_at_0_K_eV": {"S": 0.0, "N": 0.0}, "in_equilibrium_with": ["the phases into which the crystal would decompose, in its place", "elemental S", "solid Si₃N₄ from the Materials Project"]}, "unpaired_electrons": {"+1": 0, "0": 1, "-1": 0}, "capture_of_a_carrier": {"charge_before": 0, "captures": "hole", "zero_phonon_line_eV": 4.37, "relaxation_energy_eV": 1.45, "mean_phonon_energy_meV": 85, "huang_rhys_factor": 17.1, "classical_barrier_to_nonradiative_capture_eV": 1.46, "emission_peak_if_radiative_eV": 2.92, "emission_width_at_300_K_eV": 0.86}}, "ground_state": {"method": "r²SCAN", "program": "our DFT code", "energy_above_hull_meV_per_atom": 375, "magnetic_order": "none"}, "notes_on_the_results": {"notes": ["Aligned by the mean electrostatic potential, HSE06's valence-band top lies 0.67 eV below r²SCAN's, and its conduction-band bottom 0.30 eV above r²SCAN's, whose gap is 5.76 eV with the supercell's settings. Unless it is said below, a deep level stays put while those edges move, so its depth changes by that edge's shift.", "At a charge of +1, it has 1 N at 1.60 Å, where N had 1 N at 1.47 Å. At a charge of 0, with one unpaired electron and 79% of the atoms' spin on one N and one S, it has 1 N at 1.89 Å and 3 Si at 2.03 Å, where N had 1 N at 1.47 Å and 3 Si at 1.89 Å. At a charge of −1, it has 3 Si at 1.99 Å and 1 N at 2.19 Å, where N had 1 N at 1.47 Å and 3 Si at 1.89 Å, and lies 0.3 Å off the site.", "By these energies the crystal can't form from N₂ at 1000 K and 1 bar (−1.03 eV for N), so, of the growths that its competing phases allow, the one that needs the least of that gas is taken, whether or not it is the best. These energies put the crystal 372 meV per atom above its competing phases of other formulas, so it is taken as level with them, which narrows the chemical potentials' range or fixes them.", "At a charge of 0 the defect can capture a hole from the valence-band top, which frees 4.37 eV. The atoms then move, by 1.2 amu^½ Å in mass-weighted distance, and give 1.45 eV to phonons, so the emission peaks at 2.92 eV. Of that relaxation, 0.21 eV is the correction for the cell's size, mostly for the ions' polarisation beyond it. The motion and its forces are only those within the cell. By the forces that set off that motion, the phonons' mean energy is 85 meV, and so the Huang–Rhys factor is 17. That makes the band 0.83 eV wide at half its height in the cold, and 0.86 eV at 300 K. The two states' parabolas cross 1.5 eV up, which is the classical barrier to capture without light. Any error in HSE06's gap passes into these energies. Stiff modes rule the phonons' mean energy, so the Huang–Rhys factor is a lower bound. In our tests in GaN, this method's emission peaks were 0.15 to 0.9 eV too low.", "No growth is in equilibrium with so unstable a crystal. Its own atoms' chemical potentials are on average 0.37 eV higher than those that are used, and one element's may be several times that, which would shift the formation energies, but not the levels.", "By this method, the last electron at a charge of −1 is bound hardly more deeply, if at all, than one that traps itself in the perfect crystal, which gains 2.71 eV with its self-interaction avoided. So it may belong or pass to the host, and that charge may not be stable. The charge 0 is stable by only 0.03 eV, which is within this method's error, so it may not be stable at all. Only the nearest neighbours are listed, so longer bonds may be left out. HSE06 often makes so wide a gap too narrow, by a few tenths of an eV or, in the widest, by over 2 eV, so levels may lie further from one edge or both than is given, and one just inside the true gap may be missed. The edges' error also passes into the formation energies of charged states, and of those with a shallow or localised carrier."]}, "run_times": {"this_property": ["Our DFT code, r²SCAN single point (12 atoms, 5×5×5 k-mesh): 6 s on 4 vCPUs (AMD EPYC).", "Our DFT code, HSE06 single point with band energies (12 atoms, 54 k-points, bands at 4 k-points): 14 s on 16 vCPUs (AMD EPYC).", "Our DFT code, r²SCAN single point with band energies (12 atoms, 250 k-points, bands at 4 k-points): 3 s on 4 vCPUs (AMD EPYC).", "Our DFT code, r²SCAN DFPT Γ-point phonons, permittivity and Born charges with their ground state (12 atoms, 5×5×5 k-mesh, 5×5×5 k-mesh for the density and further k-points of its own for the field's response): 8 s on 16 vCPUs (AMD EPYC).", "pydefect, finite-size charge corrections, 9 runs: 2 to 3 s each on 4 vCPUs (AMD EPYC), summing to 23 s.", "Its runs, timed or not, include those on the perfect crystal, and any on an element, but not those behind its hull of competing phases."]}}